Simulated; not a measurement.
{"formula": "MgCd7Te8", "space_group": "F-43m", "property": "barrier to an ion's migration", "of": {"ion": "Te", "charge": -2, "mechanism": "vacancy", "path": "the easiest"}, "method": {"name": "a search for hops in the learned potential PET-MAD, which gave no path to be calculated in r²SCAN+rVV10", "program": "UPET 0.3.1 and ASE 3.30", "known_error": "For doubly charged ions in crystals without moments we have compared only four barriers with measurements, which plain r²SCAN missed by 0.1 to 0.3 eV, three of them too low."}, "notes": ["Within one search, any second potential only recalculates the energies, with no atom moved, and its figures aren't given here.", "The values leave out spin–orbit coupling.", "The remaining notes are on the crystal's structure and ground state.", "The gap in r²SCAN+rVV10 is typically 20 to 30% too narrow, by our tests.", "With spin–orbit coupling a gap in r²SCAN+rVV10 is usually too narrow, so it needn't be nearer the real one than the gap without."], "caution": "The crystal's structure or ground state is in some doubt; see the notes after the results.", "structure": {"cell": {"a": 13.013}, "sites": [["Mg", "4a", 0, 0, 0], ["Cd", "4b", 0.5, 0.5, 0.5], ["Cd", "24g", 0.0007, 0.25, 0.25], ["Te", "16e", 0.1236, 0.1236, 0.1236], ["Te", "16e", 0.625, 0.625, 0.625]], "relaxed_in": "r²SCAN+rVV10", "starting_structure": "an ordered model of a disordered alloy, made by putting other elements into a structure from the Materials Project or the Crystallography Open Database and relaxing it with the learned potential PET-OMat"}, "values": {"barrier_eV": null}, "ground_state": {"method": "r²SCAN+rVV10", "program": "dft", "energy_above_hull_meV_per_atom": 1, "magnetic_order": "none"}, "notes_on_the_results": {"notes": ["No barrier is given, since in the learned potential PET-MAD the atoms round the vacancy rearrange too far for it to be followed from site to site. That rests on structures that the potential relaxed and DFT didn't.", "The remaining notes are on the crystal's structure and ground state.", "The ground state's band edges weren't searched for again with spin–orbit coupling, so its gap with that may be too wide."]}, "run_times": {"this_property": ["The learned potential PET-MAD, relaxations and nudged elastic bands for a vacancy's hops, unfinished (63 atoms): 1.9 min on 16 vCPUs (AMD EPYC)."]}}